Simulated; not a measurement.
{"material": "amorphous Si₆₆Al₁₄Ti₁₂B₈ oxide", "family": "silicate glasses and oxynitrides", "design": {"base": "Si", "second": "Al", "second_percent": 14, "third": "B", "third_percent": 8, "fourth": "Ti", "fourth_percent": 12, "nitrogen": 0}, "nominal_atomic_percent": {"Al": 4.84, "B": 2.77, "O": 65.4, "Si": 22.84, "Ti": 4.15}, "method": "One cell of this glass, which learned potentials quenched from the melt and DFT then relaxed. One cell's values scatter about the glass's. Springs kept the hot anions from pairing. So fast a quench leaves more disorder than a real glass has, and the composition may really crystallise or unmix. VASP then calculated the cells in r²SCAN+rVV10 at one k-point, without spin. A cell counts as relaxed if no force is over 0.15 eV/Å. A learned potential proposes how the ions follow a strain or a field, and directions in which it slides are pinned. That can leave one cell's modulus a fifth too high. The moduli are Voigt's averages, an upper bound. Neighbours are counted within 1.32 times the cation's usual distance to its three nearest anions, and their means are over the cations. The mean bond length averages each kind of bond's median. The formation energy is from the elements' crystals and molecules, whose runs had their own cutoff and k-meshes, with no correction. The electrons' responses are plain r²SCAN's. The spectrum is of independent electrons on a finer mesh, with the empty bands raised by HSE06's shift. Tauc's line is fitted where α is 30,000 to 100,000 per cm, and no gap is given where it ends well below the cells' lowest transitions. The index is at 633 nm, from ε∞ in a finite field, with that spectrum's dispersion.", "check_against_measurements": {"summary": "Against measurements on dense films and bulk glasses of oxides and oxynitrides, this method's mean error, and its root-mean-square error in a change, were: density 1% low and 5% (45 cases); Young's modulus 18% low and 21% (29 cases); index 1% high and 3% (34 cases); dielectric constant κ 3% low and 37% (76 cases); Tauc gap 13% low and 23% (31 cases, and 1 with no value). Over amorphous materials of all sorts, they were 1% high and 2% for 50 bond lengths, and 1% high and 13% for 53 coordination numbers. No formation energy or thermal conductivity was compared.", "properties": {"density": {"bar": "met", "least_change_taken_as_resolved": "12%"}, "Young's modulus": {"bar": "missed, with an error in a change of 21% (23% among films), against a bar of 11% and 64% for predicting no change", "least_change_taken_as_resolved": "26%"}, "refractive index": {"bar": "missed, with an error in a change of 4.1% among films, against a bar of 3.5% and 19% for predicting no change", "least_change_taken_as_resolved": "7%"}, "dielectric constant κ": {"bar": "missed, with an error in a change of 37% (45% among films), against a bar of 15% and 90% for predicting no change", "least_change_taken_as_resolved": "45%"}, "Tauc gap": {"bar": "missed, with an error in a change of 23%, against a bar of 9% and 39% for predicting no change", "least_change_taken_as_resolved": "26%"}, "mean bond length": {"bar": "missed, with an error in a change of 2.7% among films, against a bar of 2% and 22% for predicting no change", "least_change_taken_as_resolved": "4%"}, "mean coordination number": {"bar": "missed, with an error in a change of 13% (15% among films), against a bar of 10% and 69% for predicting no change", "least_change_taken_as_resolved": "17%"}}}, "atoms_in_the_cell": {"Al": 5, "B": 3, "O": 66, "Si": 23, "Ti": 4}, "density_g_per_cm3": 2.442, "youngs_modulus_gpa": 59.534, "mean_coordination": 4.057, "mean_bond_length_angstrom": 1.661, "formation_energy_ev_per_atom": -2.943, "static_dielectric_constant": 4.924, "refractive_index": 1.558, "bulk_modulus_gpa": 32.766, "shear_modulus_gpa": 24.864, "electronic_dielectric_constant": 2.387, "hse06_gap_between_levels_at_gamma_ev": 5.052, "failures": [], "structure_from_the_learned_potential": {"cubic_cell_side_angstrom": 11.274, "positions_angstrom": {"Al": [[5.271, 10.521, 2.686], [5.46, 1.989, 3.044], [1.907, 3.157, 1.196], [8.0, 3.852, 7.303], [5.721, 8.01, 1.558]], "B": [[1.343, 2.125, 3.83], [8.382, 1.519, 8.95], [0.226, 8.224, 9.022]], "O": [[10.406, 7.938, 9.771], [3.356, 10.262, 2.984], [11.206, 3.176, 8.322], [3.965, 7.556, 2.096], [3.475, 3.375, 0.512], [3.387, 6.456, 7.508], [6.461, 0.434, 3.384], [4.083, 8.769, 8.826], [7.715, 4.363, 8.954], [1.71, 4.845, 9.031], [0.242, 9.413, 8.39], [1.011, 2.103, 0.145], [8.949, 1.869, 10.146], [2.238, 1.9, 2.559], [0.091, 5.559, 7.176], [7.399, 0.639, 8.748], [1.544, 11.258, 9.818], [5.597, 4.878, 11.138], [11.241, 2.205, 3.351], [4.959, 1.672, 7.449], [7.419, 7.551, 4.771], [6.219, 7.296, 8.405], [7.279, 9.245, 10.1], [6.517, 3.567, 6.509], [7.128, 7.046, 1.58], [4.982, 6.611, 4.282], [5.254, 8.545, 5.967], [1.504, 11.245, 7.069], [9.38, 1.844, 1.464], [8.665, 1.708, 3.978], [5.865, 3.084, 1.803], [9.703, 6.676, 0.72], [5.391, 11.113, 10.273], [5.762, 8.925, 3.334], [1.806, 3.317, 4.418], [8.85, 2.203, 7.783], [4.456, 0.822, 2.066], [1.867, 11.055, 1.144], [1.278, 7.395, 8.865], [10.391, 5.339, 9.679], [3.054, 8.942, 11.228], [5.472, 7.717, 10.905], [10.148, 11.091, 2.931], [9.313, 4.303, 6.284], [9.687, 6.803, 5.598], [10.944, 1.598, 6.104], [9.68, 8.551, 3.685], [10.682, 0.606, 8.458], [0.018, 5.146, 4.522], [1.632, 0.883, 4.541], [3.365, 6.54, 10.108], [5.896, 9.794, 1.127], [8.147, 4.656, 0.795], [1.066, 8.236, 2.075], [5.008, 2.352, 4.677], [4.366, 5.057, 2.258], [7.895, 11.257, 0.311], [6.162, 2.503, 10.19], [8.432, 10.483, 4.813], [11.068, 10.329, 5.248], [8.9, 6.054, 3.131], [10.621, 0.062, 0.0], [2.462, 5.925, 3.869], [6.902, 1.043, 5.883], [1.211, 4.443, 2.112], [8.077, 6.743, 10.059]], "Si": [[6.632, 10.413, 11.035], [5.755, 2.215, 6.109], [3.866, 6.249, 3.163], [1.343, 4.707, 3.699], [0.679, 0.345, 5.711], [0.917, 0.534, 11.221], [9.229, 0.896, 0.176], [0.728, 10.921, 8.462], [3.927, 8.04, 10.286], [0.156, 4.746, 8.574], [5.881, 7.918, 4.612], [9.911, 1.447, 2.946], [8.428, 6.068, 1.57], [9.692, 6.633, 10.388], [10.489, 1.962, 7.595], [10.423, 5.388, 5.858], [6.828, 7.717, 9.842], [2.428, 6.264, 8.822], [2.873, 0.43, 2.292], [4.806, 4.07, 1.057], [9.881, 10.065, 4.163], [8.919, 7.229, 4.253], [7.645, 0.585, 4.558]], "Ti": [[4.708, 7.727, 7.495], [2.483, 8.909, 1.726], [5.691, 1.228, 9.1], [7.128, 4.069, 10.612]]}}, "structure_relaxed_by_dft": {"cubic_cell_side_angstrom": 11.19, "positions_angstrom": {"Al": [[5.087, 10.447, 2.758], [5.313, 1.991, 3.075], [1.856, 3.166, 1.04], [8.027, 3.798, 7.199], [5.691, 8.003, 1.587]], "B": [[1.245, 2.29, 3.608], [8.364, 1.461, 8.773], [0.267, 8.112, 8.938]], "O": [[10.31, 7.886, 9.639], [3.229, 10.048, 3.09], [11.146, 3.121, 8.205], [3.96, 7.508, 2.064], [3.428, 3.399, 0.378], [3.401, 6.32, 7.503], [6.339, 0.434, 3.392], [4.022, 8.683, 8.788], [7.798, 4.291, 8.854], [1.737, 4.711, 9.016], [0.385, 9.261, 8.237], [0.984, 2.045, 0.034], [8.972, 1.766, 9.956], [2.044, 1.986, 2.423], [0.144, 5.516, 7.136], [7.299, 0.677, 8.597], [1.582, 11.075, 9.769], [5.599, 4.868, 11.031], [11.051, 2.263, 3.378], [4.853, 1.776, 7.443], [7.355, 7.506, 4.848], [6.185, 7.225, 8.376], [7.213, 9.19, 10.079], [6.5, 3.604, 6.472], [7.112, 7.054, 1.586], [4.989, 6.529, 4.244], [5.137, 8.503, 5.943], [1.66, 11.085, 6.924], [9.324, 1.875, 1.377], [8.501, 1.765, 3.913], [5.75, 2.961, 1.738], [9.678, 6.644, 0.746], [5.317, 11.072, 10.196], [5.726, 8.873, 3.349], [1.767, 3.349, 4.327], [8.865, 2.101, 7.585], [4.171, 0.817, 2.379], [1.727, 10.94, 1.314], [1.294, 7.24, 8.912], [10.356, 5.273, 9.647], [2.967, 8.882, 11.161], [5.425, 7.686, 10.874], [10.019, 11.067, 2.899], [9.312, 4.267, 6.161], [9.657, 6.818, 5.608], [11.082, 1.553, 5.961], [9.528, 8.524, 3.633], [10.731, 0.529, 8.281], [0.039, 5.209, 4.443], [1.721, 0.724, 4.239], [3.379, 6.441, 10.119], [5.768, 9.789, 1.163], [8.112, 4.627, 0.843], [1.009, 8.1, 2.111], [4.897, 2.445, 4.689], [4.351, 4.983, 2.221], [7.807, 0.023, 0.328], [6.219, 2.512, 10.159], [8.398, 10.493, 4.856], [11.064, 10.203, 5.126], [8.815, 6.007, 3.174], [10.536, 11.17, 11.186], [2.464, 5.933, 3.799], [6.774, 1.079, 5.865], [1.18, 4.456, 2.01], [8.013, 6.656, 10.039]], "Si": [[6.536, 10.37, 10.992], [5.663, 2.287, 6.105], [3.881, 6.203, 3.105], [1.333, 4.764, 3.592], [0.826, 0.251, 5.564], [0.922, 0.455, 11.169], [9.177, 0.866, 0.124], [0.864, 10.77, 8.344], [3.874, 7.972, 10.262], [0.188, 4.675, 8.524], [5.822, 7.865, 4.623], [9.746, 1.5, 2.892], [8.393, 6.049, 1.597], [9.648, 6.582, 10.327], [10.515, 1.889, 7.437], [10.399, 5.395, 5.807], [6.775, 7.657, 9.818], [2.461, 6.131, 8.827], [2.572, 0.397, 2.663], [4.769, 4.02, 0.985], [9.785, 10.023, 4.121], [8.837, 7.2, 4.275], [7.524, 0.622, 4.544]], "Ti": [[4.667, 7.638, 7.474], [2.404, 8.838, 1.748], [5.632, 1.288, 9.058], [7.155, 4.099, 10.515]]}}, "run_times": ["melt and quench on the learned potential PET-MAD-S 1.6 (with VASP's single points, to correct its pressure), 6 runs (99 to 101 atoms): 3,192 to 3,890 s each on 4 vCPUs (Intel Xeon).", "r²SCAN+rVV10 relaxation in VASP, 6 runs (99 to 101 atoms): 365 to 1,786 s each on 16 vCPUs (AMD EPYC, Intel Xeon).", "r²SCAN response to a field in VASP, 4 runs (99 to 101 atoms): 760 to 2,585 s each on 16 vCPUs (AMD EPYC, Intel Xeon).", "r²SCAN+rVV10 force constants in VASP, 4 runs (99 to 101 atoms): 443 to 706 s each on 16 vCPUs (AMD EPYC, Intel Xeon).", "r²SCAN+rVV10 elastic constants in VASP, 6 runs (99 to 101 atoms): 954 to 1,400 s each on 16 vCPUs (AMD EPYC, Intel Xeon).", "HSE06 levels in VASP, 4 runs (99 to 101 atoms): 122 to 220 s each on 16 vCPUs (AMD EPYC, Intel Xeon).", "r²SCAN optical spectrum in VASP, 4 runs (99 to 101 atoms): 680 to 954 s each on 16 vCPUs (AMD EPYC).", "r²SCAN response to a field in VASP (again, by damped steps, as the Born charges had missed their sum rule), 2 runs (101 atoms): 1,017 to 2,738 s each on 16 vCPUs (AMD EPYC, Intel Xeon)."]}